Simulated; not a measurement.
{"title": "First ligand exchange, on hydroxylated monoclinic ZrO₂(-111), with 4.5 bridging OH per nm²: Zr(MeCp)₂Me(OMe) binds at O–H and loses MeCp as MeCpH", "sort": "first ligand exchange", "process": "Steps of this sort occur in a precursor's half-cycle of atomic layer deposition. These molecules and this surface are one of many combinations that were calculated for comparison, and need not be a working process.", "equation": "O–H* + Zr(MeCp)₂Me(OMe) → O–Zr(MeCp)Me(OMe)* + MeCpH", "notation": "A star marks what is bound to the surface. MeCp is methylcyclopentadienyl, Me is methyl and OMe is methoxo.", "surface": "hydroxylated monoclinic ZrO₂(-111), with 4.5 bridging OH per nm²", "molecules": ["Zr(MeCp)₂Me(OMe), methoxo(methyl)bis(methylcyclopentadienyl)zirconium", "MeCpH, 1-methylcyclopentadiene"], "series": [{"series": "on several surfaces: Zr(MeCp)₂Me(OMe) binds at X–H and loses MeCp as MeCpH", "what_changes": "the surface", "here": "hydroxylated monoclinic ZrO₂(-111), with 4.5 bridging OH per nm²"}, {"series": "on hydroxylated monoclinic ZrO₂(-111), with 4.5 bridging OH per nm²: Zr(MeCp)₂Me(OMe) binds at O–H and loses L as HL", "what_changes": "which ligand L reacts", "here": "MeCp"}], "method": {"slab": "The slab was cut from the bulk crystal, with 3 trilayers, of which the lowest is held. Water was split on it, at places that were sought with the learned potential PET-MAD and ranked in r²SCAN+rVV10. Its back has the same ending, which is held too. The cell has r²SCAN+rVV10's own lattice constants. Every OH bridges two Zr, whereas half of those on the like face of HfO₂ are terminal, so the two differ in their sites as well as their cation. For this record DFT relaxed all but the 45 held atoms of the slab's 126 (Zr₃₆H₁₂O₇₈), in a periodic cell of 11.97 by 12.18 Å at 114° (1.33 nm²) that is 30 Å high. Any DFT that went into making the slab beforehand, as for its lattice constants, was done in our DFT code, another plane-wave PAW code.", "dft": "Plane-wave PAW DFT in VASP 6.6.1, with a cutoff of 500 eV, the Γ point alone, Gaussian smearing of 0.01 eV and a dipole correction. Each gas is one molecule in a box, at the same cutoff. The PAW datasets are VASP's C_GW_new, H_GW, O_GW_new and Zr_sv_GW, whose projectors are applied in real space on slabs. Structures were converged on r²SCAN+rVV10's own forces, to 0.03 eV/Å unless a doubt says otherwise, by our optimiser, in which a learned potential only chooses the next point. Each energy is then a single point from a fresh start, with its total moment held at a whole number. Where a closed shell on a slab had orbitals that polarise easily, or a narrow gap, a start with opposed moments was tried too, and a triplet if that won, if the gap was narrow or, in r²SCAN+rVV10, if one atom had filled and empty levels close together. A molecule with a small gap was tried at other total moments. Other methods began from r²SCAN+rVV10's moments, and on a slab kept an open shell's total. The lowest state is given, and that search can miss a lower one. The values in HSE06-D3(BJ), rev-vdW-DF2 and RPBE are such single points on r²SCAN+rVV10's structures, and not those methods' own minima or saddles. RPBE has no dispersion term, so can put a state that dispersion binds, as it does a large adsorbed molecule, far too high. Short launches in RPBE start each run, seed its spins, and print the charges of r²SCAN+rVV10's orbitals, which they then hold still. Their energies and forces, of which VASP can warn, aren't used.", "search": "Paths were searched with the potential PET-MAD (PET-MAD-S 1.6, learned from r²SCAN without spin), with D3(BJ) added. From 22 choices of reacting atoms it relaxed 206 poses with the bonds half made, tried to climb from 33 of them to saddles, and drove the bonds from 20 other starts, and found 20 paths, repeats included. The choices were of these sorts: at an OH bonded to two Zr, with that group's own hydrogen; at an O atom bonded to three Zr, with the proton of a neighbour, an OH bonded to two Zr; at an OH bonded to two Zr, with that group's own hydrogen, from a start that also touches an O atom bonded to three Zr. A second learned potential made 186 further searches for saddles and relaxed 200 poses of the adsorbed gas. 6 of the lowest paths were then tried in DFT. The record gives one that runs downhill from the gas if there is one, and otherwise the lowest, preferring those without side reactions. Each saddle has a negative curvature in DFT, and was followed down on both sides. A lower path, or another reaction altogether, may exist. Any barrier between the gas and the path's start wasn't searched for in DFT.", "zero_point_terms": "They are harmonic, from the vibrations of 20 atoms at and around the reacting bonds, with all the others held. Each is for r²SCAN+rVV10's own states, and needn't suit a method whose value is between others. None is given for a value whose free molecule isn't wholly among those atoms. DFT's are from central differences of 0.03 Å, which soften the turning of an X–H, so that a free H₂'s or HF's reads up to about 200i cm⁻¹. "}, "known_errors": ["This sort of step missed our check against measurements. Against 4 measured apparent activation energies, of silanes with silica's OH and of water with Al–CH₃, with zero-point terms added, r²SCAN+rVV10 was off by 0.27 eV on average (31% of their mean size), and too low in 2. On the same structures the error was 0.26 eV (30%) in HSE06-D3(BJ), 0.28 eV (33%) in rev-vdW-DF2, 0.48 eV (56%) in RPBE. Of 5 differences over 0.3 eV between those cases, r²SCAN+rVV10 had the right sign in 3, and was off by 0.45 eV (55%) on average. One reference was measured in supercritical CO₂, and one is our slope through two measured rates. No barrier of a metal precursor, or on a nitride, was checked. As a rough test of energies, one molecule's ligand exchanges in r²SCAN+rVV10 released this share of a whole cycle's measured heat, which includes the film's condensation: 72% for Al₂O₃. These checks, and any counts of repeated searches, are from calculations in our DFT code, another code. On our DFT code's structures for 81 cases, VASP's barriers and energies differed from that code's by a mean 0.016 eV in r²SCAN+rVV10 (1.4% of their mean size), by 0.009 eV or less in HSE06-D3(BJ) and RPBE (under 1%), and by 0.031 eV in rev-vdW-DF2 (3%). In the 38 quickest of 64 cases that were repeated whole, r²SCAN+rVV10's values differed by a median 0.013 eV (1%). But three of those searches ended with another path or site, and had values up to fourfold, or 1.5 eV, apart.", "In 97 random steps of this kind, searched with one potential, a second search with twice the tries found a path more than 0.1 eV lower, or one with no barrier, in 16, where barriers averaged 0.9 eV. Three slower ones hadn't ended, and neither search can find a mechanism that wasn't among its routes.", "In our DFT code, a finer k-mesh moved barriers and reaction energies by under 0.01 eV on average (under 1%), and by 0.17 eV at most.", "Energies are electronic ones, extrapolated to no smearing, with no zero-point, thermal or entropy terms and no spin–orbit coupling. They hold for this slab and coverage, and the slab's size wasn't varied for this case."], "doubts": ["Some of these results are doubtful; see the notes after them."], "reacting_bonds": {"site_and_mechanism": "at an OH bonded to two Zr, with that group's own hydrogen, from a start that also touches an O atom bonded to three Zr", "bonds_to_form": ["H125–C141", "Zr127–O119"], "bonds_to_break": ["O119–H125"], "pairs_that_the_search_drew_together": ["Zr127–O107"], "bonds_free_to_break_or_stay": ["Zr127–C141", "Zr127–C142", "Zr127–C144", "Zr127–C145", "Zr127–C146"]}, "outcome": "One saddle was found on the path.", "values": [{"quantity": "barrier", "definition": "The energy of the saddle less that of the adsorbed complex. The path itself starts 0.39 eV above the latter, and no barrier between those two was calculated.", "eV": {"r²SCAN+rVV10": 0.95, "HSE06-D3(BJ)": 0.81, "rev-vdW-DF2": 0.9, "RPBE": 0.73}, "agreement": "The slab's 3 methods with dispersion span 0.14 eV, or 15% of r²SCAN+rVV10's value.", "zero_point_term_to_add_eV": {"r²SCAN+rVV10": -0.18}}, {"quantity": "saddle's energy from the gas", "definition": "The energy of the saddle less that of the reactants apart. It's negative where the saddle lies below the gas's level.", "eV": {"r²SCAN+rVV10": -0.86, "HSE06-D3(BJ)": -1.24, "rev-vdW-DF2": -0.54, "RPBE": 1.76}, "agreement": "The slab's 3 methods with dispersion agree on the sign, and span 0.70 eV, or 81% of r²SCAN+rVV10's value. RPBE, without dispersion, has the opposite sign to r²SCAN+rVV10."}, {"quantity": "reverse barrier", "definition": "The energy of the saddle less that of the path's end.", "eV": {"r²SCAN+rVV10": 1.34, "HSE06-D3(BJ)": 1.47, "rev-vdW-DF2": 1.37, "RPBE": 1.85}, "agreement": "The slab's 3 methods with dispersion span 0.13 eV, or 10% of r²SCAN+rVV10's value.", "zero_point_term_to_add_eV": {"r²SCAN+rVV10": -0.13}}, {"quantity": "largest rise", "definition": "Each method's own largest rise from one state to a later one, between the reactants and the products, among the states that it calculated. In r²SCAN+rVV10 it's from the adsorbed complex to the saddle.", "eV": {"r²SCAN+rVV10": 0.95, "HSE06-D3(BJ)": 0.83, "rev-vdW-DF2": 0.9, "RPBE": 1.76}, "agreement": "The slab's 3 methods with dispersion span 0.12 eV, or 13% of r²SCAN+rVV10's value.", "zero_point_term_to_add_eV": {"r²SCAN+rVV10": -0.18}}, {"quantity": "adsorption energy", "definition": "The energy of the adsorbed complex less that of the reactants apart. It's negative where the gas binds. The value includes a change of the surface's own, in which Zr103–O119 parted. Only places near the reacting sites were searched.", "eV": {"r²SCAN+rVV10": -1.81, "HSE06-D3(BJ)": -2.05, "rev-vdW-DF2": -1.44, "RPBE": 1.03}, "agreement": "The slab's 3 methods with dispersion agree on the sign, and span 0.61 eV, or 34% of r²SCAN+rVV10's value. RPBE, without dispersion, has the opposite sign to r²SCAN+rVV10."}, {"quantity": "reaction energy", "definition": "The energy of the products apart less that of the reactants apart. It's negative where the step releases energy. The surface after was relaxed from this path's end, and may not be in its lowest form.", "eV": {"r²SCAN+rVV10": -1.51, "HSE06-D3(BJ)": -1.88, "rev-vdW-DF2": -1.29, "RPBE": -0.33}, "agreement": "The slab's 3 methods with dispersion agree on the sign, and span 0.59 eV, or 39% of r²SCAN+rVV10's value. RPBE, without dispersion, has the same sign as r²SCAN+rVV10."}, {"quantity": "reaction energy to the lowest product found", "definition": "The same equation's energy, to the lowest product of a separate search over sites and conformers, which a learned potential proposed and DFT relaxed. No path to that product was calculated. This case's series take this value. Its route or site, before it relaxed: at an OH bonded to two Zr, with that group's own hydrogen. In it O118 is bonded to Zr127 and Zr98.", "eV": {"r²SCAN+rVV10": -1.71, "HSE06-D3(BJ)": -2.09, "rev-vdW-DF2": -1.51, "RPBE": -0.54}, "agreement": "The slab's 3 methods with dispersion agree on the sign, and span 0.58 eV, or 34% of r²SCAN+rVV10's value. RPBE, without dispersion, has the same sign as r²SCAN+rVV10."}, {"quantity": "reaction energy before anything leaves", "definition": "The energy of the path's end less that of the reactants apart.", "eV": {"r²SCAN+rVV10": -2.2, "HSE06-D3(BJ)": -2.71, "rev-vdW-DF2": -1.91, "RPBE": -0.09}, "agreement": "The slab's 3 methods with dispersion agree on the sign, and span 0.80 eV, or 36% of r²SCAN+rVV10's value. RPBE, without dispersion, has the same sign as r²SCAN+rVV10."}, {"quantity": "desorption energy of what leaves", "definition": "The energy of the products apart less that of the path's end. It includes the surface's relaxation afterwards, and no barrier to it was searched for.", "eV": {"r²SCAN+rVV10": 0.69, "HSE06-D3(BJ)": 0.83, "rev-vdW-DF2": 0.62, "RPBE": -0.25}, "agreement": "The slab's 3 methods with dispersion agree on the sign, and span 0.21 eV, or 30% of r²SCAN+rVV10's value. RPBE, without dispersion, has the opposite sign to r²SCAN+rVV10.", "zero_point_term_to_add_eV": {"r²SCAN+rVV10": -0.02}}], "rate_constants": {"about": "log₁₀ of rates in s⁻¹ over one saddle at one site, by harmonic transition-state theory. Each takes its method's energies, and r²SCAN+rVV10's quantum vibrations of the atoms that the zero-point terms cover, with those under 50 cm⁻¹ raised to that. The spread is that of the methods with dispersion. It isn't the whole error, since tunnelling, other paths, anharmonic motion and the other atoms' entropy are left out. None is given where a barrier is too low for the theory, or from a molecule that the method binds by under 3kT. They haven't been checked against measurements, and aren't rates of growth or etching.", "tables": [{"of": "From the adsorbed complex over the saddle. The molecule can desorb instead, so this doesn't rank gases by how readily they react.", "rates": [{"celsius": 100, "log10_per_second": {"r²SCAN+rVV10": 2.7, "HSE06-D3(BJ)": 4.6, "rev-vdW-DF2": 3.4, "RPBE": null}, "spread_in_decades": 1.9}, {"celsius": 200, "log10_per_second": {"r²SCAN+rVV10": 5.0, "HSE06-D3(BJ)": 6.5, "rev-vdW-DF2": 5.5, "RPBE": null}, "spread_in_decades": 1.5}, {"celsius": 300, "log10_per_second": {"r²SCAN+rVV10": 6.5, "HSE06-D3(BJ)": 7.7, "rev-vdW-DF2": 6.9, "RPBE": null}, "spread_in_decades": 1.2}, {"celsius": 400, "log10_per_second": {"r²SCAN+rVV10": 7.5, "HSE06-D3(BJ)": 8.5, "rev-vdW-DF2": 7.9, "RPBE": null}, "spread_in_decades": 1.0}]}, {"of": "Backwards from the path's end over the saddle. The molecule can desorb instead, so this doesn't rank gases by how readily they react.", "rates": [{"celsius": 100, "log10_per_second": {"r²SCAN+rVV10": -4.5, "HSE06-D3(BJ)": -6.2, "rev-vdW-DF2": -4.9, "RPBE": null}, "spread_in_decades": 1.7}, {"celsius": 200, "log10_per_second": {"r²SCAN+rVV10": -1.1, "HSE06-D3(BJ)": -2.4, "rev-vdW-DF2": -1.3, "RPBE": null}, "spread_in_decades": 1.3}, {"celsius": 300, "log10_per_second": {"r²SCAN+rVV10": 1.2, "HSE06-D3(BJ)": 0.1, "rev-vdW-DF2": 1.0, "RPBE": null}, "spread_in_decades": 1.1}, {"celsius": 400, "log10_per_second": {"r²SCAN+rVV10": 2.8, "HSE06-D3(BJ)": 1.9, "rev-vdW-DF2": 2.6, "RPBE": null}, "spread_in_decades": 0.9}]}]}, "notes": ["HSE06-D3(BJ)'s exact exchange is on VASP's coarser grid (PRECFOCK = Fast). "], "states": {"about": "All of these are r²SCAN+rVV10's, unless a key names another method. An atom's number is its place in the cell, and a bonded neighbour is any atom within about 1.3 times the sum of the covalent radii, which at a saddle can be a mere contact. Energies count from the surface before the step, with any arriving gas far away. An imaginary wavenumber is from DFT's curvature along a direction that the optimiser's model gave, so its size is roughly a lower limit. Stiff vibrations are the harmonic ones above 1300 cm⁻¹, of the atoms around the reacting bonds alone. A slab's gap and edges are those of the whole thin slab at its k-points, surface states and underside included, so they aren't the material's own. Where a molecule has no bound empty level, its LUMO is a state of its box. The dipole is the whole cell's, and is positive where its positive end is on top. Bader's charges are from VASP's smooth valence density, in basins that critic2 found, and in tests lay up to 0.23 e from those of our DFT code (about 6% of Si's, and 10% of H's). Bader's charges are left out where their basins were doubtful, and on a slab with covalent bonds between like atoms, where their signs can mislead. Hirshfeld's are on another scale, and are usually several times smaller. ", "in_order": [{"state": "the surface before the step", "is": "a minimum", "lengths_Å": {"O119–H125": 0.97}, "stiff_vibrations_per_cm": [3744], "bonded_neighbours_Å": {"O107": "Zr100 2.05, Zr103 2.17, Zr97 2.20", "O119": "H125 0.97, Zr97 2.19, Zr103 2.36", "H125": "O119 0.97"}, "bader_charges_e": {"O107": -1.3, "O119": -1.33, "H125": 0.63}, "hirshfeld_charges_e": {"O107": -0.49, "O119": -0.4, "H125": 0.12}, "gap_eV": {"r²SCAN+rVV10": 4.43, "HSE06-D3(BJ)": 5.54}, "band_edges_from_the_vacuum_eV": {"r²SCAN+rVV10": {"highest_filled": -6.53, "lowest_empty": -2.1}, "HSE06-D3(BJ)": {"highest_filled": -7.23, "lowest_empty": -1.69}}, "dipole_e_Å": -0.01}, {"state": "the arriving gas", "is": "a molecule of ZrC₁₄H₂₀O", "lengths_Å": {"Zr127–C141": 2.54, "Zr127–C142": 2.57, "Zr127–C144": 2.55, "Zr127–C145": 2.53, "Zr127–C146": 2.52}, "bonded_neighbours_Å": {"Zr127": "O159 1.95, 11 C at 2.29 to 2.59", "C141": "H147 1.08, C146 1.41, C142 1.42, Zr127 2.54", "C142": "C141 1.42, C144 1.42, C143 1.49, Zr127 2.57", "C144": "H151 1.08, C145 1.41, C142 1.42, Zr127 2.55", "C145": "H152 1.08, C144 1.41, C146 1.42, Zr127 2.53", "C146": "H153 1.08, C141 1.41, C145 1.42, Zr127 2.52"}, "hirshfeld_charges_e": {"C141": -0.1, "C142": -0.03, "C144": -0.08, "C145": -0.1, "C146": -0.1}, "homo_lumo_gap_eV": {"r²SCAN+rVV10": 4.14, "HSE06-D3(BJ)": 4.94}}, {"state": "the adsorbed complex", "is": "a minimum off the path, the lowest that was found with the gas whole, which may lie at another site", "energy_eV": -1.81, "lengths_Å": {"Zr127–C141": 2.6, "Zr127–C142": 2.69, "Zr127–C144": 2.61, "Zr127–C145": 2.52, "Zr127–C146": 2.49, "O159–Zr103": 2.23, "Zr127–O119": 2.29}, "bonded_neighbours_Å": {"Zr103": "O82 2.12, O114 2.18, O111 2.20, O86 2.20, O107 2.21, O117 2.23, O159 2.23", "O119": "H125 0.96, Zr97 2.15, Zr127 2.29", "Zr127": "O159 2.24, O119 2.29, 11 C at 2.32 to 2.70", "C141": "H147 1.08, C142 1.41, C146 1.42, Zr127 2.60", "C142": "C141 1.41, C144 1.42, C143 1.50, Zr127 2.69", "C144": "H151 1.08, C145 1.41, C142 1.42, Zr127 2.61", "C145": "H152 1.08, C144 1.41, C146 1.42, Zr127 2.52", "C146": "H153 1.08, C145 1.42, C141 1.42, Zr127 2.49", "O159": "C158 1.42, Zr103 2.23, Zr127 2.24"}, "hirshfeld_charges_e": {"O119": -0.35, "C141": -0.08, "C142": -0.01, "C144": -0.08, "C145": -0.09, "C146": -0.1, "O159": -0.31}, "gap_eV": {"r²SCAN+rVV10": 3.69, "HSE06-D3(BJ)": 4.52}, "dipole_e_Å": 0.34, "other_bonds_since_the_reactants": "Zr103–O159 formed, and Zr103–O119 parted"}, {"state": "the path's start", "is": "a minimum", "energy_eV": -1.41, "lengths_Å": {"H125–C141": 2.49, "Zr127–O119": 2.19, "O119–H125": 0.98, "Zr127–O107": 2.19, "Zr127–C141": 4.15, "Zr127–C142": 4.19, "Zr127–C144": 3.37, "Zr127–C145": 2.58, "Zr127–C146": 3.31}, "other_bonds_since_the_reactants": "Zr97–O159 formed, and Zr97–O119 and Zr103–O107 parted"}, {"state": "the saddle", "is": "a saddle", "energy_eV": -0.86, "lengths_Å": {"H125–C141": 1.37, "Zr127–O119": 2.04, "O119–H125": 1.26, "Zr127–O107": 2.2, "Zr127–C141": 3.89, "Zr127–C142": 4.18, "Zr127–C144": 3.72, "Zr127–C145": 3.12, "Zr127–C146": 3.35}, "angles_deg": {"O119–H125–C141": 167, "Zr127–C141–H125": 35, "H125–O119–Zr127": 120, "C141–Zr127–O119": 38, "C142–Zr127–O119": 46, "C144–Zr127–O119": 65, "C145–Zr127–O119": 74, "C146–Zr127–O119": 58}, "imaginary_wavenumber_per_cm": 1039, "bonded_neighbours_Å": {"O107": "Zr100 2.16, Zr127 2.20, Zr97 2.25, Zr103 2.63", "O119": "H125 1.26, Zr127 2.04, Zr103 2.06", "H125": "O119 1.26, C141 1.37", "Zr127": "O119 2.04, O107 2.20, O159 2.25, C154 2.31, C133 2.52, C132 2.55, C128 2.60, C131 2.65, C129 2.72", "C141": "H147 1.09, H125 1.37, C146 1.44, C142 1.45", "C142": "C144 1.38, C141 1.45, C143 1.49", "C144": "H151 1.08, C142 1.38, C145 1.44", "C145": "H152 1.08, C146 1.39, C144 1.44", "C146": "H153 1.08, C145 1.39, C141 1.44"}, "hirshfeld_charges_e": {"O107": -0.49, "O119": -0.4, "H125": 0.06, "C141": -0.1, "C142": 0.0, "C144": -0.09, "C145": -0.09, "C146": -0.07}, "gap_eV": {"r²SCAN+rVV10": 2.46, "HSE06-D3(BJ)": 3.23}, "dipole_e_Å": -0.28, "other_bonds_since_the_reactants": "Zr97–O159 formed, and Zr97–O119 and Zr103–O107 parted"}, {"state": "the path's end", "is": "a minimum", "energy_eV": -2.2, "lengths_Å": {"H125–C141": 1.1, "Zr127–O119": 1.92, "O119–H125": 2.77, "Zr127–O107": 2.25, "Zr127–C141": 5.5, "Zr127–C142": 5.57, "Zr127–C144": 6.2, "Zr127–C145": 6.53, "Zr127–C146": 6.17}, "bonded_neighbours_Å": {"O107": "Zr100 2.17, Zr97 2.21, Zr127 2.25, Zr103 2.46", "O119": "Zr127 1.92, Zr103 2.00", "H125": "C141 1.10", "Zr127": "O119 1.92, O159 2.17, O107 2.25, C154 2.29, C132 2.52, C131 2.55, C133 2.56, C128 2.63, C129 2.63", "C141": "H125 1.10, H147 1.11, C146 1.50, C142 1.50", "C142": "C144 1.35, C143 1.49, C141 1.50", "C144": "H151 1.08, C142 1.35, C145 1.46", "C145": "H152 1.08, C146 1.35, C144 1.46", "C146": "H153 1.08, C145 1.35, C141 1.50"}, "hirshfeld_charges_e": {"O107": -0.5, "O119": -0.46, "H125": 0.04, "C141": -0.07, "C142": 0.02, "C144": -0.07, "C145": -0.06, "C146": -0.05}, "gap_eV": {"r²SCAN+rVV10": 2.93, "HSE06-D3(BJ)": 3.75}, "dipole_e_Å": -0.1, "other_bonds_since_the_reactants": "Zr97–O159 formed, and Zr97–O119 parted"}, {"state": "the surface after the step", "is": "a minimum", "lengths_Å": {"Zr127–O119": 1.92, "Zr127–O107": 2.25}, "bonded_neighbours_Å": {"O107": "Zr100 2.16, Zr97 2.21, Zr127 2.25, Zr103 2.48", "O119": "Zr127 1.92, Zr103 2.00", "Zr127": "O119 1.92, O159 2.18, O107 2.25, C154 2.29, C132 2.52, C133 2.55, C131 2.56, C128 2.62, C129 2.63"}, "hirshfeld_charges_e": {"O107": -0.5, "O119": -0.47}, "gap_eV": {"r²SCAN+rVV10": 3.31, "HSE06-D3(BJ)": 4.26}, "band_edges_from_the_vacuum_eV": {"r²SCAN+rVV10": {"highest_filled": -5.53, "lowest_empty": -2.21}, "HSE06-D3(BJ)": {"highest_filled": -6.09, "lowest_empty": -1.83}}, "dipole_e_Å": -0.09, "other_bonds_since_the_reactants": "Zr97–O159 formed, and Zr97–O119 parted"}, {"state": "the leaving gas", "is": "a molecule of C₆H₈", "lengths_Å": {"H125–C141": 1.1}, "bonded_neighbours_Å": {"H125": "C141 1.10", "C141": "H125 1.10, H147 1.10, C146 1.50, C142 1.50", "C142": "C144 1.35, C143 1.49, C141 1.50", "C144": "H151 1.08, C142 1.35, C145 1.46", "C145": "H152 1.08, C146 1.35, C144 1.46", "C146": "H153 1.08, C145 1.35, C141 1.50"}, "hirshfeld_charges_e": {"H125": 0.06, "C141": -0.07, "C142": 0.01, "C144": -0.07, "C145": -0.06, "C146": -0.06}, "homo_lumo_gap_eV": {"r²SCAN+rVV10": 3.96, "HSE06-D3(BJ)": 4.77}}]}, "structures": {"about": "Positions in Å of the reacting groups and the atoms that hold them, with the vacuum along +z. The slab is periodic in its plane, so two bonded atoms may be printed a cell apart. The minima and saddles are r²SCAN+rVV10's.", "the path's start": "Zr97 7.67 2.03 14.39; Zr100 10.23 -0.45 14.45; Zr103 10.79 3.71 14.84; O107 9.59 1.37 15.39; O119 10.27 3.51 16.83; H125 9.89 4.29 17.28; Zr127 9.32 1.66 17.54; C128 10.70 -0.55 17.74; C129 10.15 -0.44 19.03; C130 9.36 -1.49 19.74; C131 10.64 0.76 19.59; C132 11.55 1.35 18.67; C133 11.59 0.53 17.53; H134 10.54 -1.39 17.07; H135 8.73 -1.07 20.53; H136 10.05 -2.19 20.22; H137 8.73 -2.06 19.06; H138 10.38 1.13 20.57; H139 12.06 2.29 18.81; H140 12.10 0.76 16.61; C141 10.41 5.11 19.58; C142 9.33 5.66 18.80; C143 9.26 7.05 18.25; C144 8.36 4.68 18.69; C145 8.83 3.46 19.33; C146 10.09 3.82 19.93; H147 11.32 5.64 19.85; H148 9.83 7.75 18.86; H149 8.22 7.42 18.24; H150 9.65 7.13 17.23; H151 7.41 4.83 18.21; H152 8.14 2.75 19.79; H153 10.69 3.19 20.57; C154 7.50 0.36 18.15; H155 6.53 0.70 17.76; H156 7.73 -0.63 17.73; H157 7.35 0.17 19.22; C158 6.36 3.00 17.04; O159 7.57 2.58 16.44; H160 6.44 2.98 18.13; H161 5.54 2.33 16.76; H162 6.13 4.03 16.73", "the saddle": "Zr97 7.68 2.04 14.36; Zr100 10.23 -0.45 14.43; Zr103 10.78 3.70 14.90; O107 9.59 1.40 15.35; O119 10.32 3.52 16.89; H125 10.49 4.46 17.71; Zr127 9.42 1.80 17.51; C128 10.49 -0.56 17.72; C129 10.11 -0.32 19.06; C130 9.24 -1.22 19.89; C131 10.83 0.80 19.51; C132 11.71 1.22 18.48; C133 11.50 0.38 17.37; H134 10.12 -1.38 17.12; H135 8.95 -0.74 20.83; H136 9.79 -2.13 20.14; H137 8.33 -1.51 19.36; H138 10.75 1.25 20.49; H139 12.39 2.05 18.53; H140 11.98 0.47 16.41; C141 10.58 5.27 18.82; C142 9.23 5.78 18.75; C143 8.83 7.07 18.12; C144 8.41 4.86 19.36; C145 9.21 3.79 19.89; C146 10.54 4.11 19.66; H147 11.47 5.90 18.69; H148 9.38 7.92 18.55; H149 7.77 7.28 18.26; H150 9.06 7.09 17.04; H151 7.33 4.94 19.45; H152 8.84 2.98 20.50; H153 11.40 3.54 19.98; C154 7.65 1.22 18.86; H155 6.85 1.95 18.98; H156 7.20 0.36 18.32; H157 7.88 0.85 19.86; C158 6.46 3.18 16.99; O159 7.61 2.59 16.42; H160 6.70 3.63 17.95; H161 5.67 2.44 17.13; H162 6.10 4.01 16.35", "the path's end": "Zr97 7.65 2.00 14.35; Zr100 10.22 -0.43 14.42; Zr103 10.77 3.66 14.87; O107 9.63 1.50 15.21; O119 10.43 3.50 16.84; H125 11.50 6.03 17.19; Zr127 9.44 1.96 17.41; C128 9.60 -0.60 17.98; C129 9.15 0.02 19.17; C130 7.84 -0.23 19.85; C131 10.18 0.90 19.61; C132 11.27 0.80 18.71; C133 10.91 -0.11 17.69; H134 9.05 -1.32 17.39; H135 7.45 0.67 20.32; H136 7.96 -0.98 20.64; H137 7.09 -0.62 19.15; H138 10.13 1.52 20.49; H139 12.21 1.34 18.78; H140 11.56 -0.45 16.89; C141 11.63 7.00 17.69; C142 10.45 7.32 18.57; C143 9.06 7.37 18.05; C144 10.89 7.48 19.83; C145 12.34 7.27 19.88; C146 12.79 6.99 18.64; H147 11.76 7.79 16.93; H148 8.95 8.17 17.30; H149 8.34 7.56 18.85; H150 8.80 6.41 17.58; H151 10.27 7.70 20.70; H152 12.94 7.33 20.78; H153 13.81 6.76 18.35; C154 8.45 3.32 18.95; H155 7.87 4.10 18.44; H156 7.82 2.92 19.76; H157 9.30 3.84 19.43; C158 6.26 2.14 17.24; O159 7.45 1.83 16.54; H160 6.40 2.00 18.31; H161 5.44 1.50 16.90; H162 5.98 3.19 17.07"}, "notes_on_the_results": {"doubts": ["The path starts where Zr127–C141, Zr127–C142, Zr127–C144 and Zr127–C146 parted already. No path up to there was converged, so a higher saddle may come first."]}, "run_times": ["search for the step's paths with the learned potential PET-MAD and D3(BJ) (162 atoms): 10,129 s on 16 vCPUs (AMD EPYC).", "first guesses at the step's saddles with the learned potential PET-MAD and D3(BJ) (162 atoms): 734 s on 16 vCPUs (AMD EPYC).", "searches for saddles and their ends with a learned potential, and not DFT, 3 runs (162 atoms): 48 to 576 s each on one shared H100.", "turning groups about their bonds, with no energies: 4 s on 4 vCPUs (Intel Xeon).", "relaxations with a learned potential, and not DFT, 2 runs (148 to 162 atoms): 49 to 77 s each on one shared H100.", "checks of the proposed structures with the learned potential PET-MAD and D3(BJ), 2 runs (162 atoms): 93 to 537 s each on 8 vCPUs (AMD EPYC, Intel Xeon).", "r²SCAN+rVV10 relaxation in VASP, with the learned potential PET-MAD choosing the steps, 9 runs (126 to 162 atoms): 531 to 1,898 s each on 32 vCPUs (AMD EPYC, Intel Xeon).", "r²SCAN+rVV10 single point in VASP, after a rough start in RPBE, 12 runs (126 to 162 atoms): 385 to 1,035 s each on 32 vCPUs (AMD EPYC, Intel Xeon).", "r²SCAN+rVV10 relaxation of a molecule in VASP, with the learned potential PET-MAD choosing the steps, 3 runs (14 to 36 atoms): 174 to 4,364 s each on 8 vCPUs (AMD EPYC).", "r²SCAN+rVV10 single point of a molecule in VASP, after a rough start in RPBE, 3 runs (14 to 36 atoms): 253 to 368 s each on 8 vCPUs (AMD EPYC).", "r²SCAN+rVV10 search for saddles and their ends in VASP, with the learned potential PET-MAD choosing the steps, 3 runs (162 atoms): 38,457 to 39,829 s each on 32 vCPUs (AMD EPYC, Intel Xeon).", "search for the lowest product with the learned potential PET-MAD and D3(BJ) (162 atoms): 803 s on 16 vCPUs (Intel Xeon).", "relaxations with the learned potential PET-MAD and D3(BJ) (148 atoms): 142 s on 16 vCPUs (Intel Xeon).", "rev-vdW-DF2 single point in VASP, after a rough start in RPBE, 6 runs (126 to 162 atoms): 282 to 548 s each on 16 vCPUs (AMD EPYC, Intel Xeon).", "RPBE single point in VASP, after a rough start in RPBE, 6 runs (126 to 162 atoms): 273 to 431 s each on 16 vCPUs (AMD EPYC, Intel Xeon).", "HSE06-D3(BJ) single point in VASP, after a rough start in RPBE, 6 runs (126 to 162 atoms): 1,038 to 1,635 s each on 32 vCPUs (AMD EPYC, Intel Xeon).", "rev-vdW-DF2 single point of a molecule in VASP, after a rough start in RPBE, 2 runs (14 to 36 atoms): 199 to 2,372 s each on 8 vCPUs (AMD EPYC, Intel Xeon).", "RPBE single point of a molecule in VASP, after a rough start in RPBE, 2 runs (14 to 36 atoms): 122 to 488 s each on 8 vCPUs (AMD EPYC).", "HSE06-D3(BJ) single point of a molecule in VASP, after a rough start in RPBE, 2 runs (14 to 36 atoms): 39 to 182 s each on 8 vCPUs (AMD EPYC, Intel Xeon).", "r²SCAN+rVV10 force constants by finite differences in VASP, 5 runs (126 to 162 atoms): 4,919 to 21,522 s each on 32 vCPUs (AMD EPYC, Intel Xeon).", "r²SCAN+rVV10 force constants by finite differences in VASP, 2 runs (14 to 36 atoms): 2,995 to 9,965 s each on 8 vCPUs (AMD EPYC, Intel Xeon)."]}